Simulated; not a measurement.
{"formula": "C12H16N2O12", "space_group": "P-1", "property": "refractive index and optical absorption", "method": {"name": "r²SCAN+rVV10 by independent particles, moved to HSE06's gap, without excitons, local fields, phonons or spin–orbit coupling", "program": "dft", "known_error": "In our tests on three crystals of molecules or rare-gas atoms the refractive index was 6 to 9% too high, partly because their relaxed cells are denser than the measured ones."}, "notes": ["Local fields, which are strong in a molecule or a molecular ion, would lower the index most along its bonds, and can halve the birefringence, though they hardly changed a carbonate's.", "The onsets rest on HSE06's gap, which is too narrow in such crystals, and leave out excitons, which lower a real edge and so take back much of that error, or reverse it. In our two tests, that gap lay 0.3 and 0.4 eV above the measured edge of absorption.", "Coordinates of k are in the reciprocal axes of the conventional cell.", "The remaining notes are on the crystal's structure and ground state.", "In a crystal of molecules, the gap in r²SCAN+rVV10 was typically 35 to 45% narrower than by G₀W₀ in our tests."], "structure": {"cell": {"a": 4.828, "b": 5.324, "c": 14.305, "alpha": 82.53, "beta": 81.22, "gamma": 87.04}, "sites": [["C", "2i", 0.0686, 0.1248, 0.2145], ["C", "2i", 0.0579, 0.2974, 0.3652], ["C", "2i", 0.2369, 0.3993, 0.4288], ["C", "2i", 0.2581, 0.2113, 0.2785], ["C", "2i", 0.3807, 0.7801, 0.0373], ["C", "2i", 0.4149, 0.121, 0.921], ["H", "2i", 0.0483, 0.8696, 0.5958], ["H", "2i", 0.0653, 0.3599, 0.6884], ["H", "2i", 0.0857, 0.8023, 0.9036], ["H", "2i", 0.2833, 0.6039, 0.0686], ["H", "2i", 0.3819, 0.0448, 0.3042], ["H", "2i", 0.3452, 0.2155, 0.8567], ["H", "2i", 0.4187, 0.5767, 0.7339], ["H", "2i", 0.5103, 0.2849, 0.5119], ["O", "2i", 0.0624, 0.2663, 0.1332], ["O", "2i", 0.075, 0.0614, 0.7587], ["O", "2i", 0.1474, 0.5241, 0.6627], ["O", "2i", 0.2559, 0.6272, 0.4316], ["O", "2i", 0.3731, 0.2184, 0.4749], ["O", "2i", 0.4277, 0.4077, 0.23], ["N", "2i", 0.2977, 0.9022, 0.9583]], "relaxed_in": "r²SCAN+rVV10", "starting_structure": "a measured one from the Crystallography Open Database"}, "values": {"refractive_index_at_long_wavelengths": 1.63, "electronic_permittivity": 2.67, "refractive_index_at_589_nm": 1.66, "refractive_index_at_589_nm_by_polarisation": {"at 48° from a": 1.5, "at 38° from c": 1.7, "at 30° from b": 1.75}, "birefringence_at_long_wavelengths": 0.232, "birefringence_at_589_nm": 0.248, "abbe_number": 44, "onset_of_direct_absorption_at_1_per_μm_eV": 4.51, "onset_above_band_gap_eV": 0.06, "onset_of_direct_absorption_at_10_per_μm_eV": 5.51, "direct_absorption_at_589_nm_per_μm": 0, "efficiency_of_an_ideal_solar_cell_0.5_μm_thick_by_direct_absorption_percent": 0.0}, "ground_state": {"method": "r²SCAN+rVV10", "program": "dft", "energy_above_hull_meV_per_atom": 190, "magnetic_order": "none"}, "notes_on_the_results": {"notes": ["Every transition is moved up by 1.30 eV, which makes the least direct gap 4.51 eV, as in HSE06. The band gap in HSE06 is 4.45 eV, and without phonons nothing is absorbed between the two.", "The transition across r²SCAN+rVV10's least direct gap, at the zone-boundary point k = (0.5, 0.5, 0), is weak: its Kane energy 2|p|²/m is 0.05 eV, as a mean over polarisations. The first transition at that point whose mean Kane energy is 1 eV or more lies 1.00 eV higher.", "Some polarisation reaches 1 per μm at 4.51 eV, and each has done so by 5.22 eV. But they don't all reach it at once until 6.08 eV.", "Up to 12 eV, the mean ε₂, smoothed by 0.1 eV, has 5 peaks, of which the lowest in energy and the most prominent are 1.7 at 5.8 eV, 1.1 at 7.2 eV, 2.0 at 8.2 eV and 1.9 at 8.9 eV.", "The remaining notes are on the crystal's structure and ground state.", "Its volume ends 7% smaller than in the measured structure from which it began. The calculation leaves out thermal and zero-point expansion."]}, "run_times": {"this_property": ["HSE06 single point with band energies (42 atoms, 16 k-points, bands at 6 k-points): 27 s on 16 vCPUs (AMD EPYC).", "r²SCAN+rVV10 single point with independent-particle optics (42 atoms, 48 k-points, 12-point k-mesh for the optics, 167 bands, k·p interpolation between the k-points): 23 s on 16 vCPUs (AMD EPYC).", "r²SCAN+rVV10 single point with independent-particle optics (42 atoms, 48 k-points, 1 k-point for the optics, 57 empty bands): 25 s on 16 vCPUs (AMD EPYC).", "Together these used 20 vCPU-minutes."]}}